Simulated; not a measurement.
{"formula": "Ce3GaBr3", "space_group": "Pm-3m", "property": "optical response and colour of a metal", "method": {"name": "r²SCAN+rVV10", "program": "dft", "known_error": "In our tests on 21 metals, its reflectance near 633 nm missed the measured one by 4 percentage points in the median, but by 19 to 28 in copper, TiN and AuAl₂, and in an earlier test by 38 in VN."}, "notes": ["The spectrum is that of independent particles, without local fields or spin–orbit coupling. The free electrons' damping isn't calculated, but taken as 0.1 eV. The transitions between bands are smeared by 0.1 eV, and their lifetimes, which would smooth peaks and dips, are left out.", "A reflectance is a flat surface's at normal incidence, and the colour is that of its mirror reflection in daylight. They and ε are means over polarisations. The film is free-standing and has that mean ε, and the sunlight is AM1.5G. The sphere is far smaller than the wavelength, and a value for a range is a mean over photon energy.", "These are the figures of the magnetic order that is given, and can change much with that order. The plasma energy and colour can be far off if the moments are false. Correlation, which makes the electrons of a narrow f band heavier, is left out, so the real plasma energies are probably lower. Its magnetic order, with its orbitals, has less symmetry than the structure, and so adds to any difference between polarisations. Domains, or warmth, would average that part out. r²SCAN+rVV10 misplaces the f levels of Ce, so the transitions from or to them are unreliable.", "The lowest plasmon is taken as the first energy at which ε₁ rises through zero with an ε₂ under 2, or under 5 if that zero is sharp. The strongest peak of energy loss can lie far higher. Over 8 eV ε₁ often grazes zero, so the plasmon can be many eV wide, and another zero could have counted. Its energy hasn't been tested against measurement.", "The remaining notes are on the crystal's structure and ground state.", "r²SCAN leaves the 4f electron of trivalent Ce at the Fermi level, which can make an insulator a metal. A partly filled 4f shell has several states in r²SCAN, and a calculation can end in one that is up to 0.1 eV per atom above the lowest.", "Without a U, r²SCAN+rVV10 can turn an insulating oxide or halide with moments into a metal.", "r²SCAN+rVV10 can give a metal moments that are too large, or that the real one lacks, and can choose the wrong order."], "caution": "The crystal's structure or ground state is in some doubt; see the notes after the results.", "structure": {"cell": {"a": 6.044}, "sites": [["Ce", "3c", 0, 0.5, 0.5], ["Ga", "1b", 0.5, 0.5, 0.5], ["Br", "3d", 0.5, 0, 0]], "relaxed_in": "r²SCAN+rVV10", "starting_structure": "a measured one from the Crystallography Open Database"}, "values": {"unscreened_plasma_energy_of_free_electrons_eV": 1.78, "lowest_plasmon_eV": 11.3, "interband_onset_eV": null, "reflectance_percent": {"450 nm": 30, "550 nm": 31, "633 nm": 40, "650 nm": 41}, "permittivity_at_633_nm": {"ε1": -0.51, "ε2": 8.0}, "interband_ε2": {"0.5 eV": 21, "0.75 eV": 14, "1 eV": 15, "1.25 eV": 11, "1.5 eV": 12, "2 eV": 7.4, "3 eV": 3.7, "5 eV": 4.2}, "plasmonic_quality_−ε1/ε2_at_633_nm": 0.06, "colour_CIELAB": {"L*": 64, "a*": 4, "b*": 4, "C*": 6}, "sunlight_absorbed_by_an_opaque_piece_percent": 61, "daylight_through_a_10_nm_film_percent": 53, "width_of_hyperbolic_range_eV": null, "absorption_of_a_small_sphere_in_water_um2_per_um3": {"400 to 700 nm": 30, "700 to 1350 nm": 9.6}, "mean_interband_ε2_from_800_to_2500_nm": 14}, "ground_state": {"method": "r²SCAN+rVV10", "program": "dft", "energy_above_hull_meV_per_atom": 0, "magnetic_order": "antiferromagnetic", "kind_of_order_is_decided_in_this_method": false}, "notes_on_the_results": {"notes": ["The free electrons' plasma energy is 1.78 eV (1.9 at 55° from a, 1.7 at 38° from b and 1.7 at 38° from a). The mean ε₁ first rises through zero at 0.60 eV, but with an ε₂ of 18 that is too damped to count as a plasmon. The lowest zero that is sharp, or has little loss, is the plasmon at 11.30 eV.", "Up to 8 eV, the mean ε₂ of the transitions between bands has a local peak of 4.2 at 5.0 eV. It is already over 1 at 0.3 eV, the lowest energy that is looked at, so no onset is given. A clear window, in which it stays under 1 just above the plasmon, is looked for only where the plasmon lies under 5 eV.", "Between 0.5 and 5 eV, a small sphere of it in water absorbs with its most prominent peak at 2.92 eV, where its cross-section for each volume is 40 μm² per μm³ and ε is 0.04 + 4.6i for the polarisation that absorbs most. By 5 eV that cross-section has risen further, to 52. The sphere's plasmon needs ε₁ near −3.5 and a small ε₂.", "From 0.42 eV to 0.64 eV, ε₁ is negative for one polarisation and positive for another, and that is the widest of several such stretches. But to count as hyperbolic it has to be larger in size than ε₂ in both, and no such range is 0.05 eV wide. Within that stretch it comes nearest at 0.48 eV, where ε is −6.2 + 24i at 54° from b and 2.1 + 24i at 37° from a.", "The order of its spins splits polarisations that the structure makes alike, so its contrast between polarisations and any hyperbolic range may owe something to that order, and aren't given as values.", "The remaining notes are on the crystal's structure and ground state.", "The magnetic order is undecided, since the lowest states are too close to rank with confidence."]}, "run_times": {"this_property": ["r²SCAN+rVV10 single point with independent-particle optics, with its SCF unconverged, 2 runs (14 atoms, 6×6×6 k-mesh, 190 empty bands, spin-polarised): 7.2 to 12 min each on 16 vCPUs (AMD EPYC).", "r²SCAN+rVV10 single point with independent-particle optics (14 atoms, 6×6×6 k-mesh, 190 empty bands, k·p interpolation between the k-points, spin-polarised): 2.6 h on 32 vCPUs (Intel Xeon).", "Together these used 89 vCPU-hours."]}}